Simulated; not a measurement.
{"formula": "BaSe", "space_group": "Fm-3m", "property": "Seebeck coefficient against doping and temperature", "of": {"carriers": "electrons"}, "method": {"name": "Boltzmann equation at a constant relaxation time, on r²SCAN's bands with spin–orbit coupling and without rVV10", "program": "The DFT code and BoltzTraP2 26.3.1"}, "notes": ["BoltzTraP2 interpolated the bands from 107 k-points that symmetry leaves distinct, and misses further points near the edges by about 1 meV.", "Each mass is that of one parabolic band with as many electrons and the same conductivity or Seebeck coefficient.", "While one sign of carrier conducts, the coefficient depends on how the relaxation time changes with energy, and not on its length. The second set of values has scattering in proportion to the density of states, which in doped crystals missed measurements by more, nearly always falling short, and sometimes had the wrong sign.", "The highest power factor is sought among the dopings of 10¹⁷ to 10²¹ per cm³ that give the coefficient the carriers' own sign, and leave the Fermi level within 0.5 eV of the gap.", "Doping only moves the Fermi level in the static crystal's bands, which is crude at 10²¹ per cm³. Phonon drag and polarons are left out, and whether the crystal can be so doped or so heated isn't calculated.", "The remaining notes are on the crystal's structure and ground state.", "The gap in r²SCAN+rVV10 is typically 20 to 30% too narrow, by our tests."], "caution": "Some of these results are doubtful; see the notes after them.", "structure": {"cell": {"a": 6.609}, "sites": [["Ba", "4a", 0, 0, 0], ["Se", "4b", 0.5, 0.5, 0.5]], "relaxed_in": "r²SCAN+rVV10", "starting_structure": "a measured one from the Crystallography Open Database"}, "values": {"net_doping_per_cm3": [1e+18, 1e+19, 1e+20, 1e+21], "seebeck_coefficient_microvolt_per_K": {"300 K": [-497, -302, -126, -32], "600 K": [-588, -390, -201, -62], "900 K": [-640, -443, -249, -90]}, "seebeck_coefficient_with_scattering_by_density_of_states_microvolt_per_K": {"300 K": [-448, -255, -92, -19], "600 K": [-540, -343, -159, -38], "900 K": [-592, -395, -204, -57]}, "conductivity_over_relaxation_time_1e18_per_ohm_m_s": {"300 K": [0.067, 0.67, 6.6, 61], "600 K": [0.065, 0.65, 6.5, 60], "900 K": [0.064, 0.64, 6.3, 60]}, "fermi_level_above_the_conduction_band_bottom_eV": {"300 K": [-0.08, -0.02, 0.07, 0.34], "600 K": [-0.22, -0.1, 0.04, 0.33], "900 K": [-0.38, -0.2, -0.01, 0.32]}, "conductivity_mass_in_electron_masses": {"300 K": [0.42, 0.42, 0.43, 0.46], "600 K": [0.43, 0.43, 0.44, 0.47], "900 K": [0.44, 0.44, 0.45, 0.47]}, "seebeck_mass_in_electron_masses": {"300 K": [1.0, 1.0, 1.0, 1.1], "600 K": [1.0, 1.0, 1.0, 1.1], "900 K": [1.0, 1.0, 1.0, 1.1]}, "highest_power_factor_over_relaxation_time_1e10_W_per_m_K2_s": {"300 K": 10, "600 K": 29, "900 K": 52}, "doping_at_that_power_factor_per_cm3": {"300 K": 1e+20, "600 K": 3e+20, "900 K": 5e+20}, "seebeck_coefficient_at_that_power_factor_microvolt_per_K": {"300 K": -128, "600 K": -135, "900 K": -135}, "gap_of_these_bands_eV": 2.23}, "ground_state": {"method": "r²SCAN+rVV10", "program": "dft", "energy_above_hull_meV_per_atom": 0, "magnetic_order": "none"}, "notes_on_the_results": {"notes": ["The bands have a gap of 2.23 eV, against a gap of 2.36 eV without spin–orbit coupling.", "Within 0.3 eV of their bottom, the conduction bands have minima at X (3 valleys). Valleys with a barrier of under 15 meV between them count as one."], "on_the_method": {"known_error": "In our only tests with gaps over 1 eV in r²SCAN, on three oxides and TiCoSb, whose gaps reach 2.2 eV, it fell short of all 14 measured coefficients, typically by a third."}}, "run_times": {"this_property": ["r²SCAN single point, 2 runs (2 atoms): 5 s (5×5×5 k-mesh) and 5 s (8×8×8 k-mesh) on 4 vCPUs (AMD EPYC).", "r²SCAN single point with band energies, 3 runs (2 atoms, 5×5×5 k-mesh): from 4 s (bands at 11 k-points) to 6 s (bands at 47 k-points) on 4 vCPUs (AMD EPYC), summing to 15 s.", "r²SCAN+SOC single point with band energies, 3 runs (2 atoms, 5×5×5 k-mesh): from 6 s (bands at 29 k-points) to 11 s (bands at 57 k-points) on 4 vCPUs (AMD EPYC), summing to 25 s.", "BoltzTraP2, band interpolation and Boltzmann transport (2 atoms, 4 bands, 107 irreducible k-points): 8 s on 4 vCPUs (AMD EPYC).", "BoltzTraP2, band interpolation and search for valleys (2 atoms, 4 bands, 107 irreducible k-points): 3 s on 4 vCPUs (AMD EPYC).", "Together these used 4.1 vCPU-minutes."]}}